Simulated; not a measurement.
{"formula": "SrPdSnSi2", "space_group": "I4mm", "property": "relaxed structure and formation energy", "method": {"name": "r²SCAN", "program": "dft", "known_error": "On alloys and other crystals with few anions or none in our tests, it missed measured formation enthalpies by 0.05 eV per atom and volumes by 1.5% on average. Its competing phases and elements may have used any of our builds. Put on one zero, their energies agreed within 0.13 meV per atom in nine of ten, but about one magnetic run in fifty ended in another state."}, "notes": ["A learned potential took the relaxation's first steps, and DFT finished it. No distortion of lower symmetry was looked for, except any that an order of spins or orbitals brings, so the crystal may be unstable against one.", "The values with spin–orbit coupling rest on a further run, with no atom moved. All the others leave it out.", "The hull is built from a list of measured and predicted phases of these elements, in the same method. Most of those were relaxed by a learned potential and then loosely by DFT, which in a few left the potential's cell as it was.", "In our tests the cohesive energies of 22 transition metals missed by 0.4 eV per atom on average, and a compound carries its elements' errors in proportion.", "The states at the Fermi level are averaged over about 0.1 eV.", "Our list of phases has no other structure of this formula, so none was compared.", "r²SCAN puts grey tin, the reference for Sn, about 0.1 eV per atom too far below white tin, the metal (against the real difference in Mehl et al., arXiv:2010.07168). So a metal's formation energy can be about 0.1 eV too high for each Sn atom, as our fit to measured intermetallics also finds, with a wide scatter. That changes its energy above the hull only where elemental Sn is a competing phase."], "structure": {"cell": {"a": 4.513, "c": 10.477}, "sites": [["Sr", "2a", 0, 0, 0], ["Pd", "2a", 0, 0, 0.3454], ["Sn", "2a", 0, 0, 0.6026], ["Si", "4b", 0, 0.5, 0.2547]], "relaxed_in": "r²SCAN", "before_relaxation": {"source": "a calculated one from the Open Quantum Materials Database", "space_group": "I4mm", "cell": {"a": 4.544, "c": 10.463}, "sites": [["Sr", "2a", 0, 0, 0], ["Pd", "2a", 0, 0, 0.3469], ["Sn", "2a", 0, 0, 0.6049], ["Si", "4b", 0, 0.5, 0.2561]]}}, "values": {"formation_energy_eV_per_atom": -0.472, "energy_above_hull_meV_per_atom": 91, "cohesive_energy_eV_per_atom": 4.17, "band_gap_eV": 0.0, "states_at_fermi_level_per_eV_per_atom": 0.34, "unenhanced_sommerfeld_coefficient_mJ_per_K2_per_mol_of_atoms": 0.79, "density_g_per_cm3": 5.74, "volume_Å3_per_atom": 21.34, "magnetic_order": "none", "formation_energy_with_spin_orbit_eV_per_atom": -0.472, "band_gap_with_spin_orbit_eV": 0.0, "states_at_fermi_level_with_spin_orbit_per_eV_per_atom": 0.34, "dimensions_of_bonding": 3, "is_polar": true, "nearest_neighbours_Å": {"Pd–Si": 2.45, "Pd–Sn": 2.69, "Sr–Sn": 3.37}, "neighbours": {"Sr": "4 Sn at 3.37 Å, 8 Si (4 at 3.42 and 4 at 3.49 Å) and 5 Pd (4 at 3.58 and 1 at 3.62 Å)", "Pd": "4 Si at 2.45 Å, 1 Sn at 2.69 Å and 5 Sr (4 at 3.58 and 1 at 3.62 Å)", "Sn": "1 Pd at 2.69 Å, 4 Si at 2.76 Å and 4 Sr at 3.37 Å", "Si": "2 Pd at 2.45 Å (134° apart), 2 Sn at 2.76 Å, 4 Si at 3.19 Å and 4 Sr (2 at 3.42 and 2 at 3.49 Å)"}, "lowest_mixture_of_other_formulas": [{"formula": "Sr2Pd3Si5", "space_group": "Ibam", "share_of_atoms": 0.444, "formation_energy_eV_per_atom": -0.656, "structure_is_from": "Alexandria"}, {"formula": "SrSn2", "space_group": "P6_3mc", "share_of_atoms": 0.3, "formation_energy_eV_per_atom": -0.604, "structure_is_by_analogy": true}, {"formula": "SrPd6Si6", "space_group": "Ibam", "share_of_atoms": 0.144, "formation_energy_eV_per_atom": -0.627, "structure_is_from": "the Materials Project"}, {"formula": "Si", "share_of_atoms": 0.111}], "energy_above_that_mixture_meV_per_atom": 91}, "notes_on_the_results": {"notes": ["The formation energy is relative to fcc Sr (ferromagnetic in r²SCAN, unlike the real metal; the moments lower that metal by about 8 meV per Sr atom), fcc Pd (ferromagnetic in r²SCAN, unlike the real metal; the moments lower that metal by about 10 meV per Pd atom), grey Sn and diamond Si.", "No moments survive from a start with parallel spins."]}, "run_times": {"relaxation_and_ground_state": ["The learned potential PET-MAD, first guess at the structure, which DFT may not use (5 atoms): 10 s on 4 vCPUs (AMD EPYC).", "r²SCAN single point, 4 runs (5 atoms): from 5 s (288 k-points, light settings) to 12 s (864 k-points) on 4 vCPUs, summing to 32 s.", "r²SCAN relaxation (5 atoms, 400 k-points, 5 steps): 15 s on 4 vCPUs (AMD EPYC).", "r²SCAN single point with band energies (5 atoms, 400 k-points, bands at 199 k-points): 15 s on 4 vCPUs (AMD EPYC).", "r²SCAN single point with density of states (5 atoms, 243 k-points, 1,944-point k-mesh for the density of states): 18 s on 4 vCPUs (Intel Xeon).", "r²SCAN+SOC single point with density of states (5 atoms, 243 k-points, 1,944-point k-mesh for the density of states): 16 s on 16 vCPUs (AMD EPYC).", "Together these used 10 vCPU-minutes."]}}